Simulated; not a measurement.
{"formula": "Rb3UPu2Te6", "space_group": "C2/m", "property": "orbital make-up of the electronic states", "method": {"name": "r²SCAN+rVV10, with Löwdin's projections of the states", "program": "our DFT code", "known_error": "In our tests on 61 crystals, our DFT code and VASP agreed within 0.05 eV on a centre and 1 point on a share nine times in ten, but another choice of orbitals often changes a share by 10 to 60% of itself, and typically moves a centre by 0.1 eV, or by 0.3 for an early metal's d and 0.7 for a metal's p."}, "notes": ["Our DFT code projects the states on free atoms' orbitals, made orthogonal by Löwdin's method, and our own script averages over energy, so counts and shares are approximate.", "A shell's centre is the mean energy of the middle 80% of its filled states, over all its element's atoms, and its marks are the means around their 10% and 90% points. Its count includes its share of the bonds, so a formally empty shell has one too.", "Energies are from the valence-band top, and states are counted down to −12 eV, or −17 for Rb 4p, U 6d, Pu 6d, Te 5s and Te 5p. A shell may have gaps between its marks, so its centre is a mean and needn't be a level. Weight in a distant band can pull a mark far out, and the centre too.", "In reality the 5f states of U and Pu are much changed by spin–orbit coupling and by correlation, which are left out, so their figures are only a rough guide.", "The shares of the highest filled and the lowest empty state are means over any states that are degenerate with them. Those within 0.3 eV can differ, since a flatter band nearby can outweigh that state.", "The rest of the states lies in shells that aren't named, such as most elements' outer s, or in no orbital, as between the atoms. Most metals' empty p shells aren't projected on, so their neighbours' counts and shares take in part of that weight.", "The d shells of U and Pu are wide enough to take in part of the neighbours' states, so their weight in the filled states can be too high.", "These states are calculated without spin–orbit coupling, which would split Rb 4p and Te 5p.", "The remaining notes are on the crystal's structure and ground state.", "A partly filled 5f shell has several states in r²SCAN, and a calculation can end in one that is up to 0.1 eV per atom above the lowest, with another gap and another ranking of the magnetic orders.", "The ground state's moments on uranium and plutonium are the spins alone, without the orbital moments that spin–orbit coupling brings. The real moments on uranium and plutonium, and their order, may be quite different, or they may vanish.", "Spin–orbit coupling, which is left out, splits the 5f bands of uranium and plutonium, and may change the band gap markedly.", "r²SCAN+rVV10 can choose the wrong magnetic order, or give one to a crystal that really has none."], "caution": "The crystal's structure or ground state is in some doubt; see the notes after the results.", "structure": {"cell": {"a": 7.96, "b": 13.95, "c": 8.798, "beta": 107.84}, "sites": [["Rb", "2a", 0, 0, 0], ["Rb", "4g", 0, 0.3331, 0], ["U", "2d", 0, 0.5, 0.5], ["Pu", "4h", 0, 0.1667, 0.5], ["Te", "4i", 0.2339, 0, 0.7049], ["Te", "8j", 0.2347, 0.3337, 0.7048]], "relaxed_in": "r²SCAN+rVV10", "starting_structure": "a calculated one from the Alexandria database"}, "values": {"filled_shells": {"Rb 4p": {"electrons_per_atom": 6.0, "centre_eV": -11.92, "lower_mark_eV": -12.1, "upper_mark_eV": -11.5}, "U 6d": {"electrons_per_atom": 2.0, "centre_eV": null, "lower_mark_eV": null, "upper_mark_eV": -2.0}, "U 5f": {"electrons_per_atom": 3.1, "centre_eV": -0.39, "lower_mark_eV": -1.8, "upper_mark_eV": -0.1}, "Pu 6d": {"electrons_per_atom": 2.0, "centre_eV": null, "lower_mark_eV": null, "upper_mark_eV": -1.9}, "Pu 5f": {"electrons_per_atom": 5.4, "centre_eV": -1.09, "lower_mark_eV": -2.1, "upper_mark_eV": -0.5}, "Te 5s": {"electrons_per_atom": 1.7, "centre_eV": -10.77, "lower_mark_eV": -11.5, "upper_mark_eV": -10.3}, "Te 5p": {"electrons_per_atom": 4.7, "centre_eV": -2.42, "lower_mark_eV": -3.5, "upper_mark_eV": -1.6}}, "shares_within_0.3_eV_of_the_valence_band_top_percent": {"U 5f": 72, "Pu 5f": 14, "Te 5p": 8, "Pu 6d": 4, "the rest": 1}, "shares_within_0.3_eV_of_the_conduction_band_bottom_percent": {"Pu 5f": 86, "Te 5p": 5, "U 5f": 3, "Pu 6d": 2, "U 6d": 2, "the rest": 1}, "shares_of_the_highest_filled_state_percent": {"U 5f": 51, "Pu 5f": 29, "Te 5p": 18, "Pu 6d": 1, "the rest": 1}, "shares_of_the_lowest_empty_state_percent": {"Pu 5f": 96, "U 6d": 2, "Pu 6d": 1}, "other_spins_edge_below_the_valence_band_top_eV": 1.23, "other_spins_edge_above_the_conduction_band_bottom_eV": 1.0, "top_and_bottom_have_opposite_spins": false}, "ground_state": {"method": "r²SCAN+rVV10", "program": "our DFT code", "energy_above_hull_meV_per_atom": 1, "magnetic_order": "ferromagnetic", "kind_of_order_is_decided_in_this_method": false}, "notes_on_the_results": {"notes": ["Part of U 6d lies far down, among the s bands, which pull its lower mark down to −10.5 eV, and can pull its centre too, which comes out at −3.48 eV, so neither is given as a value.", "Part of Pu 6d lies far down, among the s bands, which pull its lower mark down to −10.8 eV, and can pull its centre too, which comes out at −3.86 eV, so neither is given as a value.", "The highest energy at which Rb 4p holds most of the states is −11.78 eV, and the next band begins 0.25 eV above that.", "The remaining notes are on the crystal's structure and ground state.", "The magnetic order is undecided, since the runs disagree on how the lowest states rank.", "The magnetic order is in doubt, since the runs that ranked the orders may have filled the orbitals differently.", "In r²SCAN+rVV10, a gap as narrow as this crystal's is often half the real one, or less."]}, "run_times": {"this_property": ["Our DFT code, r²SCAN+rVV10 single point with density of states (12 atoms, 100 k-points, 567-point k-mesh for the density of states, spin-polarised): 15 min on 16 vCPUs (Intel Xeon).", "Our DFT code, r²SCAN+rVV10 single point with density of states (12 atoms, 245 k-points, 567-point k-mesh for the density of states, spin-polarised): 16 min on 32 vCPUs (Intel Xeon).", "Our DFT code, r²SCAN+rVV10 single point with density of states, with its SCF unconverged (12 atoms, 245 k-points, 567-point k-mesh for the density of states, spin-polarised): 12 min on 16 vCPUs (Intel Xeon).", "Together these used 16 vCPU-hours."]}}